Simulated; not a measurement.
{"formula": "Ag2AuTe3", "space_group": "Immm", "property": "plasma frequency and Fermi velocity", "method": {"name": "r²SCAN", "program": "The DFT code and BoltzTraP2 26.3.1", "known_error": "In our tests on 28 metals, its plasma frequencies missed the measured ones by 13% in the median and were mostly too high, most of all in the magnets Fe and FeSn, at 1.7 and 2.6 times the measured."}, "notes": ["BoltzTraP2 interpolated the bands from 578 irreducible k-points. The sums over the Fermi surface are at 300 K, without spin–orbit coupling. The plasma frequency is Drude's, unscreened. All electrons are taken to have one mean free path λ, which isn't calculated. Correlations that make electrons heavier are left out."], "values": {"plasma_frequency_eV": 5.89, "rms_fermi_velocity_1e5_m_per_s": 8.24, "resistivity_times_mean_free_path_1e-16_ohm_m2": 12.1, "lowest_plasma_frequency_eV": 5.08, "highest_plasma_frequency_eV": 6.5, "resistivity_times_mean_free_path_along_best_axis_1e-16_ohm_m2": 10.2, "resistivity_times_mean_free_path_along_worst_axis_1e-16_ohm_m2": 15.3}, "structure": {"cell": {"a": 4.083, "b": 5.832, "c": 12.372}, "sites": [["Ag", "4i", 0, 0, 0.3332], ["Au", "2a", 0, 0, 0], ["Te", "2d", 0.5, 0, 0.5], ["Te", "4j", 0.5, 0, 0.1592]], "relaxed_in": "r²SCAN", "starting_structure": "a calculated one from the Alexandria database"}, "ground_state": {"method": "r²SCAN", "program": "dft", "energy_above_hull_meV_per_atom": 76, "magnetic_order": "none"}, "notes_on_the_results": {"notes": ["The plasma frequency is 6.50 eV along b, 6.01 along a and 5.08 along c, with a root mean square of 5.89. On their own k-mesh, these sums have 0.48 states per eV and atom at the Fermi level.", "The resistivity times λ is 10.2 × 10⁻¹⁶ Ω m² along b, 11.9 along a and 15.3 along c, with a harmonic mean of 12.1."]}, "run_times": {"this_property": ["r²SCAN single point with band energies (6 atoms, 320 k-points, bands at 93 k-points): 17 s on 4 vCPUs (AMD EPYC).", "r²SCAN single point with band energies, 4 runs (6 atoms, 320 k-points): from 8 s (bands at 249 k-points) to 21 s (bands at 320 k-points) on 16 vCPUs (AMD EPYC), summing to 54 s.", "BoltzTraP2, band interpolation and Boltzmann transport, 3 runs (6 atoms): from 8 s (5 bands, 93 irreducible k-points) to 10 s (6 bands, 578 irreducible k-points) on 4 vCPUs (AMD EPYC), summing to 27 s.", "Together these used 17 vCPU-minutes."]}}